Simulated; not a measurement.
{"series": "Loss of Me from SiMeₙ as a radical, in the gas", "what_changes": "the number of ligands, n", "about": "These values are gathered from the members' own records, and the series may have further members that aren't given here. A pair of members is compared in the methods that have both. The methods disagree on it if two put it in opposite orders, each by more than any stated margin, and it's otherwise too close to tell if one is within that margin. Signs are counted likewise. A percentage is null where the mean size is within the margin. Agreement between methods doesn't show that they're right.", "quantities": [{"quantity": "the reaction's enthalpy at 298 K, in kJ/mol", "methods_and_checks": ["Single points, in Gaussian bases, on PBE0-D3(BJ) structures, with shared vibrational and spin–orbit terms. CCSD(T) is in a triple-zeta basis, with MP2's correction to quadruple zeta. A member may never have been made. The check that follows covers only the members that are marked as within it. On 36 measured main-group bond enthalpies (nearly all to H, halogens or alkyls, and none of them to Ga or In), ωB97M-V is off by a mean of 10 kJ/mol (3.1%), and passes the marks that were set beforehand."], "members": [{"member": "SiMe4", "note": "It's within the check.", "ωB97M-V": 395.7, "PBE0-D3(BJ)": 372.7, "r²SCAN-D4": 356.8, "ωB97M(2)": 393.4, "CCSD(T)": 384.4}, {"member": "SiMe3", "note": "It's within the check.", "ωB97M-V": 256.9, "PBE0-D3(BJ)": 281.7, "r²SCAN-D4": 278.5, "ωB97M(2)": 264.6, "CCSD(T)": 260.0}, {"member": "SiMe2", "note": "It's within the check.", "ωB97M-V": 317.3, "PBE0-D3(BJ)": 301.6, "r²SCAN-D4": 287.3, "ωB97M(2)": 315.6, "CCSD(T)": 306.0}, {"member": "SiMe", "note": "It's within the check.", "ωB97M-V": 299.0, "PBE0-D3(BJ)": 293.5, "r²SCAN-D4": 279.9, "ωB97M(2)": 292.0, "CCSD(T)": 284.2}], "agreement": {"margin": 4.0, "all methods": {"on_each_member's_sign": {"agree": 4, "disagree": 0}, "on_each_pair's_order": {"agree": 5, "disagree": 0, "too_close_to_tell": 1}}, "PBE0-D3(BJ) against ωB97M-V": {"on_each_member's_sign": {"agree": 4, "disagree": 0}, "on_each_pair's_order": {"agree": 6, "disagree": 0}, "mean_difference": -4.85, "mean_absolute_difference_as_percent_of_the_mean_size": 5.4, "mean_absolute_difference_in_changes_between_members_as_percent_of_their_mean_size": 35.3}, "r²SCAN-D4 against ωB97M-V": {"on_each_member's_sign": {"agree": 4, "disagree": 0}, "on_each_pair's_order": {"agree": 5, "disagree": 0, "too_close_to_tell": 1}, "mean_difference": -16.6, "mean_absolute_difference_as_percent_of_the_mean_size": 8.6, "mean_absolute_difference_in_changes_between_members_as_percent_of_their_mean_size": 44.3}, "ωB97M(2) against ωB97M-V": {"on_each_member's_sign": {"agree": 4, "disagree": 0}, "on_each_pair's_order": {"agree": 6, "disagree": 0}, "mean_difference": -0.825, "mean_absolute_difference_as_percent_of_the_mean_size": 1.5, "mean_absolute_difference_in_changes_between_members_as_percent_of_their_mean_size": 10.3}, "CCSD(T) against ωB97M-V": {"on_each_member's_sign": {"agree": 4, "disagree": 0}, "on_each_pair's_order": {"agree": 6, "disagree": 0}, "mean_difference": -8.58, "mean_absolute_difference_as_percent_of_the_mean_size": 3.2, "mean_absolute_difference_in_changes_between_members_as_percent_of_their_mean_size": 12.4}}}, {"quantity": "the length of the bond that breaks, in Å", "methods_and_checks": ["Relaxed in PBE0-D3(BJ), in the DFT code. On 33 measured gas-phase bond lengths, PBE0-D3(BJ) is off by a mean of 0.009 Å (0.5%), and passes the marks that were set beforehand."], "members": [{"member": "SiMe4", "PBE0-D3(BJ)": 1.876}, {"member": "SiMe3", "PBE0-D3(BJ)": 1.879}, {"member": "SiMe2", "PBE0-D3(BJ)": 1.896}, {"member": "SiMe", "PBE0-D3(BJ)": 1.888}]}]}